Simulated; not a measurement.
{"formula": "GdMgNi4", "space_group": "F-43m", "property": "optical response and colour of a metal", "method": {"name": "r²SCAN", "program": "dft", "known_error": "In our tests on 21 metals, its reflectance near 633 nm missed the measured one by 4 percentage points in the median, but by 19 to 28 in copper, TiN and AuAl₂, and in an earlier test by 38 in VN."}, "notes": ["The spectrum is that of independent particles, without local fields or spin–orbit coupling. The free electrons' damping isn't calculated, but taken as 0.1 eV. The transitions between bands are smeared by 0.1 eV, and their lifetimes, which would smooth peaks and dips, are left out.", "A reflectance is a flat surface's at normal incidence, and the colour is that of its mirror reflection in daylight. They and ε are means over polarisations. The film is free-standing and has that mean ε, and the sunlight is AM1.5G. The sphere is far smaller than the wavelength, and a value for a range is a mean over photon energy.", "These are the figures of the magnetic order that is given, and can change much with that order. The plasma energy and colour can be far off if the moments are false. r²SCAN misplaces the f levels of Gd, so the transitions from or to them are unreliable.", "The lowest plasmon is taken as the first energy at which ε₁ rises through zero with an ε₂ under 2, or under 5 if that zero is sharp. The strongest peak of energy loss can lie far higher. Over 8 eV ε₁ often grazes zero, so the plasmon can be many eV wide, and another zero could have counted. Its energy hasn't been tested against measurement.", "The remaining notes are on the crystal's structure and ground state.", "r²SCAN can choose the wrong magnetic order in a metal."], "structure": {"cell": {"a": 6.965}, "sites": [["Gd", "4a", 0, 0, 0], ["Mg", "4c", 0.25, 0.25, 0.25], ["Ni", "16e", 0.6235, 0.6235, 0.6235]], "relaxed_in": "r²SCAN", "starting_structure": "a calculated one from the Materials Project"}, "values": {"unscreened_plasma_energy_of_free_electrons_eV": 3.46, "lowest_plasmon_eV": 8.69, "interband_onset_eV": null, "reflectance_percent": {"450 nm": 49, "550 nm": 55, "633 nm": 64, "650 nm": 66}, "permittivity_at_633_nm": {"ε1": -9.6, "ε2": 17}, "interband_ε2": {"0.5 eV": 72, "0.75 eV": 60, "1 eV": 52, "1.25 eV": 39, "1.5 eV": 29, "2 eV": 16, "3 eV": 11, "5 eV": 9.3}, "plasmonic_quality_−ε1/ε2_at_633_nm": 0.55, "colour_CIELAB": {"L*": 80, "a*": 3, "b*": 8, "C*": 9}, "sunlight_absorbed_by_an_opaque_piece_percent": 38, "daylight_through_a_10_nm_film_percent": 29, "absorption_of_a_small_sphere_in_water_um2_per_um3": {"400 to 700 nm": 20, "700 to 1350 nm": 4.1}, "mean_interband_ε2_from_800_to_2500_nm": 49}, "ground_state": {"method": "r²SCAN", "program": "dft", "energy_above_hull_meV_per_atom": 0, "magnetic_order": "ferrimagnetic"}, "notes_on_the_results": {"notes": ["The mean ε₁ first rises through zero at 0.40 eV, but with an ε₂ of 83 that is too damped to count as a plasmon. The lowest zero that is sharp, or has little loss, is the plasmon at 8.69 eV.", "Up to 8 eV, the mean ε₂ of the transitions between bands has local peaks of 72 at 0.5 eV and 12 at 4.5 eV. It is already over 1 at 0.3 eV, the lowest energy that is looked at, so no onset is given. A clear window, in which it stays under 1 just above the plasmon, is looked for only where the plasmon lies under 5 eV.", "Between 0.5 and 5 eV, a small sphere of it in water absorbs with its most prominent peak at 4.12 eV, where its cross-section for each volume is 44 μm² per μm³ and ε is −0.23 + 8.7i. By 5 eV that cross-section has risen further, to 58. The sphere's plasmon needs ε₁ near −3.5 and a small ε₂."]}, "run_times": {"this_property": ["r²SCAN single point with independent-particle optics (6 atoms, 1,024 k-points, 59 empty bands, spin-polarised): 10 min on 4 vCPUs (AMD EPYC)."]}}